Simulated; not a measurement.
{"formula": "ErCo9Si2", "space_group": "I4_1/amd", "property": "magnetic moments under pressure", "method": {"name": "r²SCAN, from cells of slightly less and more volume with the shape and atoms relaxed, at 0 K", "program": "our DFT code", "known_error": "In our tests of r²SCAN on three strongly magnetic metals, the net moment's fall with pressure was within 12% of the measured one in two of them, but three times too small in YFe₂, and in 29 crystals whose d ln m/d ln V was 1 or more, another meta-GGA found no magnetic order in half, and typically differed by a factor of two in the rest; none of those tests used our PAW files with 4f in the core."}, "notes": ["The remaining notes are on the crystal's structure and ground state.", "Er is calculated as trivalent, with its 4f electrons held in the core, so their moment and levels are left out. Its PAW file is pslibrary's, regenerated with an added f projector that was set by agreement with VASP.", "r²SCAN puts the magnetic metals Cr, Fe and Co too low in energy beside many of their compounds, so one that has been made can seem unstable, most of all where that element is among its competing phases.", "r²SCAN can give a metal moments that are too large, or that the real one lacks, and can choose the wrong order."], "caution": "Some of these results are doubtful; see the notes after them.", "structure": {"origin_choice": 2, "cell": {"a": 9.541, "c": 6.353}, "sites": [["Er", "4a", 0, 0.75, 0.125], ["Co", "4b", 0, 0.25, 0.375], ["Co", "32i", 0.1213, 0.0431, 0.1866], ["Si", "8d", 0, 0, 0.5]], "relaxed_in": "r²SCAN", "starting_structure": "a calculated one from the Materials Project"}, "values": {"log_moment_slope_with_log_volume": null, "hydrostatic_bulk_modulus_GPa": null}, "ground_state": {"method": "r²SCAN", "program": "our DFT code", "energy_above_hull_meV_per_atom": 92, "magnetic_order_without_4f_moments": "ferromagnetic"}, "notes_on_the_results": {"notes": ["Under pressure the cell's shape doesn't follow smoothly, so the numbers that follow may be far off, and don't count as results. With 2% less and more volume (steps of 0.02 in ln V), and the shape and atoms relaxed, in the same magnetic order, the pressure changes by +16.91 and −11.03 GPa, which is a bulk modulus of 698 GPa. Each 1% of volume changes a by 1.15% and c by −1.30%. The integral of the spin density's size, which is 1.32 μB per atom, changes by −1.41% when squeezed and by +4.11% when stretched. Those make no single slope, as where the spin state changes. The squeezed side alone gives a d ln m/d ln V of 0.70 and the stretched side 2.05, and neither counts as a result.", "Its elastic constants didn't settle whether the structure is mechanically stable, and these results are for it with its symmetry kept."]}, "run_times": {"this_property": ["Our DFT code, r²SCAN relaxation in a fixed cell, 7 runs (24 atoms, 320 k-points, spin-polarised): from 57 s (2 steps) to 3.8 min (4 steps) on 16 vCPUs, summing to 15 min."]}}